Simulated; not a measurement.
{"formula": "YGaSn2", "space_group": "P4/mmm", "property": "Bader charges", "method": {"name": "r²SCAN, with Bader's analysis of the density", "program": "our DFT code", "known_error": "In our tests on over 100 crystals, our DFT code's and VASP's mean charges of an element differed by 0.01 e in the median, and by about 0.3 e at most, in perchlorates, where our DFT code's match a calculation with all the electrons."}, "notes": ["A Bader charge is not an oxidation state: in a salt it's usually smaller, and in an alloy it also counts how the atoms share the space.", "Our own script averages the atoms' charges, and gives any maximum of the density on a bond between two like atoms of a non-metal or metalloid to those atoms.", "Electrons between the atoms, as in an electride, count as an atom's unless the density has a maximum there.", "The values leave out spin–orbit coupling.", "The remaining notes are on the crystal's structure and ground state.", "r²SCAN puts grey tin, the reference for Sn, about 0.1 eV per atom too far below white tin, the metal (against the real difference in Mehl et al., arXiv:2010.07168). So a metal's formation energy can be about 0.1 eV too high for each Sn atom, as our fit to measured intermetallics also finds, with a wide scatter. That changes its energy above the hull only where elemental Sn is a competing phase."], "values": {"mean_charges_e": {"Y": 1.56, "Ga": -0.44, "Sn": -0.56}, "mean_basin_volumes_Å3": {"Y": 16.6, "Ga": 22.7, "Sn": 27.9}}, "structure": {"cell": {"a": 4.491, "c": 4.709}, "sites": [["Y", "1a", 0, 0, 0], ["Ga", "1c", 0.5, 0.5, 0], ["Sn", "2e", 0, 0.5, 0.5]], "relaxed_in": "r²SCAN", "starting_structure": "a calculated one from the Alexandria database"}, "ground_state": {"method": "r²SCAN", "program": "our DFT code", "energy_above_hull_meV_per_atom": 80, "magnetic_order": "none"}, "run_times": {"this_property": ["Our DFT code, r²SCAN single point with Bader charges (4 atoms, 2,178 k-points): 18 s on 4 vCPUs (AMD EPYC)."]}}